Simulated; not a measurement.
{"film": "amorphous In–Ga–Zn oxide (In:Ga:Zn = 3:2:1)", "defect": "an oxygen vacancy", "method": "Plane-wave PAW DFT in VASP 6.6.1, with the potentials In_d, Ga_d_GW, Zn, O and H, at 450 eV, in a periodic amorphous cell of about 72 metal atoms, made self-consistent at the one k-point (¼, ¼, ¼). Each run begins with a rough one in PBEsol, which in a charged cell gives a BRMIX warning, as it starts from neutral atoms. Every run is a single point at a structure that r²SCAN relaxed in our DFT code, in a cell that a learned potential had quenched. A defect's structure is a minimum from a search about one site. It needn't be the lowest there, nor its charge the stable one. The cell has one defect for about 100 O, and a uniform background cancels any charge. Its O are matched to the perfect film's by the least movement, which also names any vacant site, and a distance from the defect is from the nearest of that site and its H. The O K edge is the absorption of X-rays by one O's 1s electron, in the dipole approximation, as the mean of three polarisations. The cell is made self-consistent, without spin, with a whole 1s electron or half of one taken from that O and from the cell, in the meta-GGA r²SCAN or LAK. With that density held, the empty levels are found at four special k-points. A line's energy is its level, plus the cost in total energy of the whole hole in the same functional, plus one constant for each method, which puts crystalline ZnO's highest peak at 537.6 eV, the median of seven published spectra, which span 1.1 eV. Lines are Gaussians, 1 eV wide at half height, and there are no vibrations or excitations of a second electron. Everything is for 528 to 548 eV. The edge is where the cross-section first reaches 0.25 Mb, the mean energy is weighted by it, and a peak is a maximum that stands out by 3% of the highest. An initial-state shift is the depth of r²SCAN's 1s level with no hole, less the mean in the perfect cell. For that, the levels of the half of the atoms that lie furthest from the defect are aligned with the perfect cell's. The O is the hydroxyl's, or at a vacancy the one within 4 Å whose level the vacancy changes most, up or down. It's compared with the O at the same site of the perfect film. A film's spectrum would be the mean over all its O. In, Ga and Zn count as bonded to O within 2.65, 2.35 and 2.5 Å, and to H within 2.45, 2.2 and 2.25, and H to O within 1.3.", "film's_making": "The film is modelled by 8 cubic, periodic and stoichiometric cells of 174 atoms, with no surface and no hydrogen of their own. A learned potential cooled each from a melt, at 10 K/ps from 1,900 to 700 K, at no pressure. r²SCAN relaxed the cells to zero pressure, though a cube keeps a shear stress of about 1 GPa, and aged them: it put a vacancy (neutral, and +2) or a proton at each O, or a hydride beside each metal atom, relaxed, undid that and relaxed again, and kept any form that was over 0.04 eV lower with no O–O or metal–metal bond. A wider search can still find lower ones. A sputtered or ALD film isn't made so, and its structure may differ.", "known_errors": "At three sites in r²SCAN with a whole hole, a 3×3×3 mesh in place of the four k-points changed the cross-section by 1% on average, and moved the edge and peaks by at most 0.1 eV, though a faint peak can come or go. No larger cell was tried, and no second code has repeated a spectrum.", "lab_check": "Six measured peaks of crystalline β-Ga₂O₃, In₂O₃ and Mg(OH)₂ were compared with our nearest ones. On the scale that we had fixed beforehand, from the highest peaks of ZnO and MgO, r²SCAN's with a whole hole were 1.0 eV off on average, or 30% of the peaks' spacing, which misses our bar of 15%. That matched different peaks of MgO, so after seeing the spectra we set the scale here on ZnO alone. On it the miss is 0.5 eV (15%) with a whole hole in either functional, which is no fresh test. Half a hole does as well on the oxides, but gives no separate first peak in the hydroxide. The heights weren't checked, and we found no measured spectrum of a film like these or of a defect.", "series": "O K edges: oxygen vacancies in amorphous In–Ga–Zn oxide (In:Ga:Zn = 3:2:1)", "cell": {"name": "cell 6, site 150", "atoms_with_no_defect": "In36 Ga24 Zn12 O102", "side_Å": 13.09, "film's_density_g/cm³": 6.15}, "charge": "0", "metals_about_the_vacant_site_in_the_perfect_film": "InGaZn", "atoms_within_4_Å_of_the_defect_or_described_below,_by_their_numbers_in_this_cell,_xyz_in_Å": "the vacant site: 0.00 0.00 0.00; Zn 64: 1.24 -0.93 -0.32; Ga 59: -0.54 0.78 -1.29; In 5: 0.77 1.30 1.64; O 86: 2.19 -0.19 1.38; O 94: 0.61 2.54 0.04; O 106: -1.70 -2.17 0.18; O 153: -1.75 -0.42 -2.19; O 115: -0.68 0.52 2.95; O 171: -2.81 0.78 1.02; O 128: 0.51 1.67 -2.56; O 162: -1.85 2.31 -1.25; Ga 44: -2.89 -1.06 1.01; O 124: 1.53 -2.86 0.14; O 93: 3.25 -0.96 -0.97; Ga 46: -1.66 -2.24 -2.41; In 7: 2.13 2.64 -1.49; Zn 66: 1.93 -1.74 2.70; In 19: -0.46 -3.49 1.28; O 141: 0.10 -2.74 -2.60; O 117: 0.10 -2.38 2.94; Ga 47: -2.26 1.50 2.66; In 11: -1.10 3.72 0.27", "about_this_form": ["In r²SCAN this form's highest filled level lies 0.3 to 0.7 eV under the conduction edge. "], "O": "atom 94", "is": "the most changed O within 4 Å", "neighbours_(and_how_many_O_each_metal_has)": "In at 2.02 Å (4 O), In at 2.09 Å (5 O), In at 2.16 Å (5 O)", "from_the_defect_Å": 2.61, "in_the_perfect_film": "In at 2.06 Å (5 O), In at 2.07 Å (6 O), In at 2.13 Å (5 O)", "moved_from_there_Å": 0.18, "initial-state_shift_in_r²SCAN_eV": 0.1, "of_which_the_change_from_the_perfect_film_eV": 0.43, "absorption_in_the_perfect_film": {"cross-section_in_Mb_at_every_0.5_eV_from_528_eV": {"r²SCAN, whole hole": "0.00 0.00 0.00 0.00 0.01 0.03 0.11 0.26 0.55 0.87 0.98 0.93 0.78 0.62 0.51 0.53 0.59 0.64 0.62 0.62 0.69 0.73 0.71 0.68 0.64 0.56 0.50 0.45 0.41 0.41 0.40 0.40 0.36 0.32 0.28 0.27 0.27 0.29 0.29 0.29 0.31", "r²SCAN, half a hole": "0.00 0.00 0.00 0.01 0.03 0.08 0.15 0.29 0.51 0.77 0.98 1.04 0.91 0.69 0.61 0.64 0.71 0.74 0.71 0.75 0.81 0.84 0.87 0.86 0.77 0.70 0.64 0.58 0.55 0.53 0.51 0.48 0.43 0.37 0.32 0.32 0.33 0.33 0.31 0.33 0.37", "LAK, whole hole": "0.00 0.00 0.00 0.00 0.01 0.04 0.11 0.27 0.57 0.85 0.94 0.90 0.78 0.62 0.51 0.54 0.59 0.63 0.60 0.59 0.65 0.70 0.69 0.66 0.62 0.54 0.48 0.42 0.39 0.40 0.39 0.39 0.35 0.31 0.28 0.27 0.27 0.29 0.29 0.29 0.31"}, "peaks_in_eV_(and_Mb)": {"r²SCAN, whole hole": "533.0 (0.99), 536.6 (0.64), 538.6 (0.74)", "r²SCAN, half a hole": "533.4 (1.05), 539.2 (0.87)", "LAK, whole hole": "533.0 (0.94), 536.5 (0.63), 538.7 (0.70)"}, "edge_eV": {"r²SCAN, whole hole": 531.48, "r²SCAN, half a hole": 531.39, "LAK, whole hole": 531.45}, "mean_energy_eV": {"r²SCAN, whole hole": 538.24, "r²SCAN, half a hole": 538.42, "LAK, whole hole": 538.22}}, "absorption_with_the_defect": {"cross-section_in_Mb_at_every_0.5_eV_from_528_eV": {"r²SCAN, whole hole": "0.00 0.00 0.00 0.00 0.01 0.05 0.22 0.51 0.75 0.77 0.74 0.74 0.67 0.60 0.58 0.60 0.60 0.61 0.61 0.61 0.67 0.70 0.66 0.61 0.61 0.56 0.51 0.45 0.41 0.40 0.40 0.40 0.36 0.31 0.27 0.26 0.28 0.31 0.32 0.32 0.33", "r²SCAN, half a hole": "0.00 0.00 0.00 0.01 0.04 0.12 0.28 0.58 0.82 0.81 0.81 0.81 0.75 0.68 0.69 0.68 0.71 0.72 0.70 0.74 0.82 0.83 0.78 0.77 0.73 0.70 0.64 0.56 0.53 0.52 0.51 0.47 0.41 0.34 0.31 0.32 0.35 0.35 0.35 0.36 0.36", "LAK, whole hole": "0.00 0.00 0.00 0.00 0.01 0.07 0.25 0.53 0.72 0.72 0.72 0.72 0.67 0.62 0.59 0.59 0.59 0.59 0.57 0.58 0.64 0.67 0.63 0.59 0.58 0.54 0.48 0.42 0.39 0.39 0.40 0.39 0.35 0.30 0.27 0.27 0.29 0.31 0.32 0.32 0.34"}, "peaks_in_eV_(and_Mb)": {"r²SCAN, whole hole": "532.2 (0.78), 538.4 (0.70)", "r²SCAN, half a hole": "532.1 (0.84), 538.3 (0.84)", "LAK, whole hole": "532.2 (0.73), 533.3 (0.73), 538.4 (0.67)"}, "edge_eV": {"r²SCAN, whole hole": 531.06, "r²SCAN, half a hole": 530.93, "LAK, whole hole": 530.99}, "mean_energy_eV": {"r²SCAN, whole hole": 538.22, "r²SCAN, half a hole": 538.27, "LAK, whole hole": 538.2}}, "change_from_the_perfect_film_eV": {"edge": {"r²SCAN, whole hole": -0.41, "r²SCAN, half a hole": -0.46, "LAK, whole hole": -0.46}, "mean energy": {"r²SCAN, whole hole": -0.03, "r²SCAN, half a hole": -0.16, "LAK, whole hole": -0.02}}, "run_times": ["r²SCAN ground state, with core levels and field gradients, in VASP, 2 runs (173 to 174 atoms): 574 to 968 s each on 16 vCPUs (AMD EPYC, Intel Xeon).", "r²SCAN single point with a core hole, and its absorption at that density, in VASP, 2 runs (173 to 174 atoms): 2,313 to 3,012 s each on 16 vCPUs (AMD EPYC).", "r²SCAN single point with half a core hole, and its absorption at that density, in VASP, 2 runs (173 to 174 atoms): 2,251 to 2,856 s each on 16 vCPUs (AMD EPYC).", "LAK single point with a core hole, and its absorption at that density, in VASP, 2 runs (173 to 174 atoms): 2,650 to 3,228 s each on 16 vCPUs (AMD EPYC).", "LAK ground state, with core levels and field gradients, in VASP, 2 runs (173 to 174 atoms): 622 to 831 s each on 16 vCPUs (AMD EPYC, Intel Xeon)."]}